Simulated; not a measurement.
{"formula": "RbPdRhF6", "space_group": "Imma", "property": "magnetic ground state among collinear orders", "method": {"name": "r²SCAN", "program": "dft", "known_error": "On insulators without a U in our tests, it told rightly whether a magnet has a net moment or is an antiferromagnet in 124 of 135, missed measured ordered moments by 0.4 μB on average, and gave an order to 9 of 22 that really have none. Its competing phases and elements may have used any of our builds. Put on one zero, their energies agreed within 0.13 meV per atom in nine of ten, but about one magnetic run in fifty ended in another state."}, "notes": ["The moments are spins alone, and a site's is that within a sphere whose radius is about 0.4 of its atom's shortest bond.", "A label such as F3 counts that element's sites, in the structure's order."], "caution": "Some of these results are doubtful; see the notes after them.", "values": {"magnetic_order": "antiferromagnetic", "kind_of_order_is_decided_in_this_method": true, "net_moment_μB_per_formula_unit": 0.0, "site_moments_μB": {"Pd": [1.36, -1.36], "F3": [0.07, -0.07]}, "list_of_orders": [{"order": "the ground state's order (spins opposed in all of the Pd–Pd pairs at 3.71 Å, all at 6.48 Å and none at 7.47 Å)", "energy_meV_per_magnetic_atom": -5.3}, {"order": "spins opposed in all of the Pd–Pd pairs at 3.71 Å, half at 6.48 Å and 3/5 at 7.47 Å", "energy_meV_per_magnetic_atom": -2.1}, {"order": "parallel spins", "energy_meV_per_magnetic_atom": 0}, {"order": "spins opposed in half of the Pd–Pd pairs at 3.71 Å, half at 6.48 Å and 2/5 at 7.47 Å", "energy_meV_per_magnetic_atom": 0.3}]}, "structure": {"cell": {"a": 7.474, "b": 7.463, "c": 10.558}, "sites": [["Rb", "4e", 0, 0.25, 0.6246], ["Pd", "4c", 0.25, 0.25, 0.25], ["Rh", "4a", 0, 0, 0], ["F", "4e", 0, 0.25, 0.3482], ["F", "4e", 0, 0.25, 0.9365], ["F", "16j", 0.193, 0.0257, 0.126]], "relaxed_in": "r²SCAN", "starting_structure": "a calculated one from the Alexandria database"}, "ground_state": {"method": "r²SCAN", "program": "dft", "energy_above_hull_meV_per_atom": 12}, "notes_on_the_results": {"notes": ["By their coarse meshes of k-points, the list's energies can be several meV off.", "Spins are opposed in all of the Pd–Pd pairs at 3.74 Å. The spins form alternating (101) layers, 3.1 Å apart.", "This is the lowest state found from nine collinear starts. The list's distances and energies, per Pd, are from rougher runs with fewer k-points, on the structure relaxed from parallel spins. With the two compared states relaxed and with the full k-points, this state lies 6.9 meV per Pd below parallel spins. The list leaves out further states, from +0.3 up.", "Without a U, the gap in r²SCAN of a compound with moments on an open d shell can be several times too narrow."]}}